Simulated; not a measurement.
{"formula": "Hf3TiSi4", "space_group": "Pm", "property": "relaxed structure and formation energy", "method": {"name": "r²SCAN", "program": "dft", "known_error": "On alloys and other crystals with few anions or none in our tests, it missed measured formation enthalpies by 0.05 eV per atom and volumes by 1.5% on average. Its competing phases and elements may have used any of our builds. Put on one zero, their energies agreed within 0.13 meV per atom in nine of ten, but about one magnetic run in fifty ended in another state."}, "notes": ["A learned potential took the relaxation's first steps, and DFT finished it. No distortion of lower symmetry was looked for, except any that an order of spins or orbitals brings, so the crystal may be unstable against one.", "The values with spin–orbit coupling rest on a further run, with no atom moved. All the others leave it out.", "The hull is built from a list of measured and predicted phases of these elements, in the same method. Most of those were relaxed by a learned potential and then loosely by DFT, which in a few left the potential's cell as it was.", "In our tests the cohesive energies of 22 transition metals missed by 0.4 eV per atom on average, and a compound carries its elements' errors in proportion.", "The states at the Fermi level are averaged over about 0.1 eV.", "A label such as Hf1 counts that element's sites, in the structure's order.", "The formation energy is relative to hcp Hf, ω-Ti (lower in r²SCAN than its usual form) and diamond Si.", "The TiSi₂ in the mixture lies 23 meV per atom below its usual form, which is in space group Fddd (COD 1532210).", "Our list of phases has no other structure of this formula, so none was compared."], "values": {"formation_energy_eV_per_atom": -0.828, "energy_above_hull_meV_per_atom": 15, "cohesive_energy_eV_per_atom": 6.13, "band_gap_eV": 0.0, "states_at_fermi_level_per_eV_per_atom": 0.21, "unenhanced_sommerfeld_coefficient_mJ_per_K2_per_mol_of_atoms": 0.49, "density_g_per_cm3": 8.79, "volume_Å3_per_atom": 16.42, "magnetic_order": "none", "formation_energy_with_spin_orbit_eV_per_atom": -0.831, "band_gap_with_spin_orbit_eV": 0.0, "states_at_fermi_level_with_spin_orbit_per_eV_per_atom": 0.2, "dimensions_of_bonding": 3, "is_polar": true, "nearest_neighbours_Å": {"Si–Si": 2.43, "Ti–Si": 2.63, "Hf–Si": 2.65}, "neighbours": {"Hf1": "7 Si at 2.67 to 2.91 Å, 2 Ti at 3.30 Å and 8 Hf at 3.35 to 3.73 Å", "Hf2": "7 Si at 2.65 to 2.83 Å, 6 Hf at 3.30 to 3.73 Å and 4 Ti (2 at 3.33 and 2 at 3.37 Å)", "Hf3": "7 Si at 2.70 to 2.87 Å, 6 Hf (2 at 3.30 and 4 at 3.35 Å) and 2 Ti at 3.62 and 3.64 Å", "Ti": "7 Si at 2.63 to 2.81 Å and 8 Hf at 3.30 to 3.64 Å", "Si1, Si2 and Si4": "2 Si at 2.43 to 2.45 Å, 2 Ti at 2.63 to 2.80 Å and 5 Hf at 2.65 to 2.91 Å", "Si3": "2 Si at 2.43 Å (101° apart), 6 Hf at 2.68 to 2.80 Å and 1 Ti at 2.81 Å"}, "shortest_distances_of_other_pairs_Å": {"Ti–Ti": 3.73}, "lowest_mixture_of_other_formulas": [{"formula": "HfSi", "space_group": "Pnma", "share_of_atoms": 0.625, "formation_energy_eV_per_atom": -0.857, "structure_is_from": "the Materials Project"}, {"formula": "Hf2Ti3Si4", "space_group": "P2_1/c", "share_of_atoms": 0.281, "formation_energy_eV_per_atom": -0.911, "structure_is_from": "Alexandria"}, {"formula": "TiSi2", "space_group": "Cmcm", "share_of_atoms": 0.094, "formation_energy_eV_per_atom": -0.547, "structure_is_from": "the Materials Project"}], "energy_above_that_mixture_meV_per_atom": 15}, "structure": {"cell": {"a": 5.18, "b": 3.734, "c": 6.791, "beta": 90.43}, "sites": [["Hf", "1a", 0, 0, 0], ["Hf", "1a", 0.2456, 0, 0.4992], ["Hf", "1b", 0.499, 0.5, 0.8507], ["Ti", "1b", 0.7484, 0.5, 0.3504], ["Si", "1a", 0.5194, 0, 0.1404], ["Si", "1a", 0.7334, 0, 0.6218], ["Si", "1b", 0.0082, 0.5, 0.7144], ["Si", "1b", 0.2336, 0.5, 0.2207]], "relaxed_in": "r²SCAN", "before_relaxation": {"source": "a calculated one from the Open Quantum Materials Database", "space_group": "Pm", "cell": {"a": 5.195, "b": 3.747, "c": 6.819, "beta": 90.46}, "sites": [["Hf", "1a", 0, 0, 0], ["Hf", "1a", 0.246, 0, 0.4996], ["Hf", "1b", 0.4996, 0.5, 0.8514], ["Ti", "1b", 0.7484, 0.5, 0.3511], ["Si", "1a", 0.5205, 0, 0.1415], ["Si", "1a", 0.7332, 0, 0.6215], ["Si", "1b", 0.0097, 0.5, 0.7149], ["Si", "1b", 0.2316, 0.5, 0.2214]]}}, "notes_on_the_results": {"notes": ["The relaxed crystal is itself among the listed phases, one from OQMD.", "No lower state came from starting with parallel or opposed spins.", "It has no gap, as the valence and conduction bands overlap, by at least 0.56 eV.", "With spin–orbit coupling it has no gap, as the valence and conduction bands overlap by at least 0.50 eV. Without it there is none, as they overlap by at least 0.56 eV. The two overlaps come from different k-points, so a change in them needn't all be the coupling's."]}, "run_times": {"relaxation_and_ground_state": ["The learned potential PET-MAD, first guess at the structure, which DFT may not use (8 atoms): 14 s on 4 vCPUs (AMD EPYC).", "r²SCAN single point, 7 runs (8 atoms): from 12 s (240 k-points, light settings) to 25 s (240 k-points, spin-polarised, light settings) on 4 vCPUs (AMD EPYC), summing to 2.0 min.", "r²SCAN single point, 5 runs: from 14 s to 18 s (both of those: 16 atoms, 120 k-points, spin-polarised, light settings) on 16 vCPUs (AMD EPYC), summing to 82 s.", "r²SCAN relaxation, 2 runs (8 atoms): 13 s (280 k-points, 5 steps) and 21 s (660 k-points, 4 steps) on 16 vCPUs (AMD EPYC).", "r²SCAN single point with band energies, 2 runs (8 atoms, 336 k-points): 16 s (bands at 452 k-points) and 30 s (bands at 1,551 k-points) on 16 vCPUs (AMD EPYC).", "r²SCAN single point with band energies, 2 runs (8 atoms, 336 k-points): 23 s (bands at 30 k-points) and 29 s (bands at 84 k-points) on 4 vCPUs (AMD EPYC).", "r²SCAN single point with density of states (8 atoms, 144 k-points, 1,152-point k-mesh for the density of states): 14 s on 16 vCPUs (AMD EPYC).", "r²SCAN+SOC single point with density of states (8 atoms, 144 k-points, 1,152-point k-mesh for the density of states): 43 s on 16 vCPUs (AMD EPYC).", "r²SCAN+SOC single point with band energies (8 atoms, 144 k-points, bands at 16 k-points): 15 s on 16 vCPUs (AMD EPYC).", "Together these used 75 vCPU-minutes."]}}